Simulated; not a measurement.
{"formula": "InCrSnCl6", "space_group": "P312", "property": "Mössbauer parameters", "of": {"nucleus": "119Sn"}, "method": {"name": "r²SCAN+rVV10", "program": "dft", "known_error": "In our tests its isomer shifts missed 27 measured ones by 0.12 mm/s on average, and its splittings were typically a quarter off, and too large for tin(II)."}, "notes": ["The parameters are for atoms at rest. Velocities are for the γ ray of 23.87 keV. They are calculated without the U, on the structure and in the magnetic order that r²SCAN+U+rVV10 gave. The splitting has the sign of eQVzz, for the excited level's tabulated quadrupole moment Q of −132 mb (Stone, IAEA, INDC(NDS)-0833, 2021).", "The hyperfine field rests on the calculated magnetic order, leaves out its orbital and dipolar parts, and isn't given as a value. At Sb in Pd₂MnSb it was 15% too large (Phys. Rev. C 13, OSTI 7362589).", "The isomer shift is against CaSnO₃ or SnO₂, from the density at the nucleus by a straight line that is fitted to the measured shifts of 27 sites. How well it ranks similar crystals hasn't been tested.", "Spin–orbit coupling is left out, which can move the gradients at and beside In and Sn. In our tests it moved some heavy elements' by next to nothing, and Bi's in Bi₂Se₃ by over half.", "The gradients are those of the magnetic state, whose order, uneven filling of the orbitals or slight distortion can give a site a gradient or an asymmetry that the structure's symmetry forbids.", "The remaining notes are on the crystal's structure and ground state.", "In our tests on five chlorides and bromides, the gap in r²SCAN with a U was up to 1.5 eV too narrow.", "r²SCAN+U+rVV10 can choose the wrong magnetic order, or give one to a crystal that really has none."], "values": {"sites": {"Sn": {"isomer_shift_mm_per_s": 4.36, "quadrupole_splitting_mm_per_s": -0.32, "Vzz_1e21_V_per_m2": 3.88, "asymmetry": 0.02, "Vzz_axis": "along c", "contact_hyperfine_field_T": null}}}, "structure": {"cell": {"a": 6.859, "c": 6.34}, "sites": [["In", "1a", 0, 0, 0], ["Cr", "1d", "1/3", "2/3", 0.5], ["Sn", "1f", "2/3", "1/3", 0.5], ["Cl", "6l", 0.0503, 0.3902, 0.2804]], "relaxed_in": "r²SCAN+U+rVV10 (U = 1 eV on Cr)", "starting_structure": "a calculated one from the Alexandria database"}, "ground_state": {"method": "r²SCAN+U+rVV10", "program": "dft", "energy_above_hull_meV_per_atom": 87, "magnetic_order": "antiferromagnetic"}, "notes_on_the_results": {"notes": ["At Sn the calculation gives a contact hyperfine field of size 5.0 T.", "By Löwdin's projections, Sn's valence shell holds 1.96 s and 1.30 p electrons, of which the p orbital along the axis of Vzz holds 0.40 electrons, and the two across it 0.45 each on average. These counts move charge from anions to cations, so they compare only between sites with like neighbours, and to about 0.03 electron. In our tests an imbalance of under 0.2 electron followed the gradient poorly. In a few test crystals an s electron was worth about +3.6 mm/s of shift, and a p electron −0.4."]}, "run_times": {"this_property": ["r²SCAN+rVV10 single point, 2 runs (18 atoms, spin-polarised): 10 s (24 k-points) and 18 s (90 k-points) on 16 vCPUs (Intel Xeon).", "r²SCAN+rVV10 single point with electric field gradients (18 atoms, 90 k-points, spin-polarised): 33 s on 16 vCPUs (Intel Xeon).", "r²SCAN+rVV10 single point (18 atoms, 90 k-points, spin-polarised): 41 s on 16 vCPUs (Intel Xeon).", "Together these used 27 vCPU-minutes."]}}